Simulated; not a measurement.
{"formula": "MgSn2F6", "space_group": "P2_1/c", "property": "Seebeck coefficient against doping and temperature", "of": {"carriers": "electrons"}, "method": {"name": "Boltzmann equation at a constant relaxation time, on HSE06's bands with spin–orbit coupling, as our own script fitted them to its levels and r²SCAN's", "program": "The DFT code and BoltzTraP2 26.3.1", "known_error": "In our only tests with gaps over 1 eV in r²SCAN, on three oxides and TiCoSb, whose gaps reach 2.2 eV, it fell short of all 14 measured coefficients, typically by a third."}, "notes": ["BoltzTraP2 interpolated the bands from 247 k-points that symmetry leaves distinct, and misses further points near the edges by about 1 meV.", "Each mass is that of one parabolic band with as many electrons and the same conductivity or Seebeck coefficient.", "The values without an axis are for grains of all orientations side by side. In so low a symmetry the axes are the conductivity's principal ones, which are found anew at each doping and temperature.", "While one sign of carrier conducts, the coefficient depends on how the relaxation time changes with energy, and not on its length. The second set of values has scattering in proportion to the density of states, which in doped crystals missed measurements by more, nearly always falling short, and sometimes had the wrong sign.", "The highest power factor is sought among the dopings of 10¹⁷ to 10²¹ per cm³ that give the coefficient the carriers' own sign, and leave the Fermi level within 0.5 eV of the gap.", "Doping only moves the Fermi level in the static crystal's bands, which is crude at 10²¹ per cm³. Phonon drag and polarons are left out, and whether the crystal can be so doped or so heated isn't calculated.", "The remaining notes are on the crystal's structure and ground state.", "The gap of a halide in r²SCAN is typically 25 to 35% too narrow, by our tests."], "values": {"net_doping_per_cm3": [1e+18, 1e+19, 1e+20, 1e+21], "seebeck_coefficient_microvolt_per_K": {"300 K": [-556, -360, -182, -57], "600 K": [-661, -464, -271, -106], "900 K": [-715, -517, -321, -139]}, "seebeck_coefficient_with_scattering_by_density_of_states_microvolt_per_K": {"300 K": [-479, -285, -120, -25], "600 K": [-588, -391, -204, -54], "900 K": [-647, -449, -255, -85]}, "seebeck_coefficient_by_axis_microvolt_per_K": {"best conducting": {"300 K": [-553, -357, -180, -57], "600 K": [-658, -461, -268, -103], "900 K": [-711, -512, -316, -133]}, "second": {"300 K": [-555, -359, -180, -53], "600 K": [-657, -459, -266, -100], "900 K": [-709, -511, -314, -133]}, "third": {"300 K": [-562, -367, -189, -65], "600 K": [-674, -476, -283, -119], "900 K": [-731, -533, -337, -154]}}, "conductivity_over_relaxation_time_1e18_per_ohm_m_s": {"300 K": [0.022, 0.22, 2.2, 21], "600 K": [0.022, 0.22, 2.2, 20], "900 K": [0.02, 0.2, 2.0, 18]}, "conductivity_over_relaxation_time_by_axis_1e18_per_ohm_m_s": {"best conducting": {"300 K": [0.027, 0.27, 2.6, 24], "600 K": [0.025, 0.25, 2.5, 23], "900 K": [0.023, 0.23, 2.3, 20]}, "second": {"300 K": [0.026, 0.26, 2.6, 23], "600 K": [0.025, 0.25, 2.4, 21], "900 K": [0.022, 0.22, 2.2, 19]}, "third": {"300 K": [0.015, 0.15, 1.5, 16], "600 K": [0.015, 0.15, 1.5, 16], "900 K": [0.015, 0.15, 1.5, 15]}}, "fermi_level_above_the_conduction_band_bottom_eV": {"300 K": [-0.1, -0.04, 0.04, 0.2], "600 K": [-0.26, -0.14, -0.01, 0.18], "900 K": [-0.44, -0.26, -0.08, 0.15]}, "conductivity_mass_in_electron_masses": {"300 K": [1.3, 1.3, 1.3, 1.3], "600 K": [1.3, 1.3, 1.3, 1.4], "900 K": [1.4, 1.4, 1.4, 1.6]}, "seebeck_mass_in_electron_masses": {"300 K": [1.6, 1.6, 1.8, 1.9], "600 K": [1.8, 1.8, 1.9, 1.9], "900 K": [1.9, 1.9, 1.9, 1.8]}, "highest_power_factor_over_relaxation_time_1e10_W_per_m_K2_s": {"300 K": 8.7, "600 K": 24, "900 K": 36}, "doping_at_that_power_factor_per_cm3": {"300 K": 3e+20, "600 K": 6e+20, "900 K": 7e+20}, "seebeck_coefficient_at_that_power_factor_microvolt_per_K": {"300 K": -115, "600 K": -140, "900 K": -161}, "gap_of_these_bands_eV": 5.18}, "structure": {"cell": {"a": 5.533, "b": 7.756, "c": 9.393, "beta": 124.01}, "sites": [["Mg", "2a", 0, 0, 0], ["Sn", "4e", 0.2648, 0.1197, 0.7411], ["F", "4e", 0.1799, 0.1169, 0.2239], ["F", "4e", 0.2978, 0.6848, 0.6088], ["F", "4e", 0.2715, 0.1313, 0.9657]], "relaxed_in": "r²SCAN", "starting_structure": "a calculated one from the Alexandria database"}, "ground_state": {"method": "r²SCAN", "program": "dft", "energy_above_hull_meV_per_atom": 27, "magnetic_order": "none"}, "notes_on_the_results": {"notes": ["The bands are r²SCAN's, corrected by a fit to HSE06's own levels at 36 k-points. Near the edges the fit misses a point that is left out of it by about 1 meV, on average.", "The bands have a gap of 5.18 eV, against a gap of 4.49 eV in r²SCAN with spin–orbit coupling.", "Within 0.3 eV of their bottom, the conduction bands have minima at the zone-boundary point k = (0.5, 0.5, −0.5) (one valley), at the zone-boundary point k = (0.5, 0.5, −0.5) (one valley, 0.05 eV higher) and at a point near k = (0, 0.27, 0) (2 valleys, 0.27 eV higher). Here k is in the reciprocal axes of the conventional cell. Valleys with a barrier of under 15 meV between them count as one.", "The remaining notes are on the crystal's structure and ground state.", "An estimate puts this formula's other structure higher. It rests on a stored DFT result in the DFT code's r²SCAN+rVV10, shifted by a fit to the scale of the DFT code's r²SCAN. Only the shift depends on a structure that a learned potential relaxed."]}, "run_times": {"this_property": ["r²SCAN+SOC single point with band energies, 7 runs (18 atoms, 36 k-points): from 9 s (bands at 9 k-points) to 57 s (bands at 71 k-points) on 16 vCPUs, summing to 3.3 min.", "Gaussian-process model of a hybrid's correction to the bands, 3 runs: 1 to 2 s each on 4 vCPUs (AMD EPYC), summing to 4 s.", "HSE06+SOC single point with band energies, 3 runs (18 atoms, 12 k-points, light settings): from 53 s (bands at 9 k-points) to 3.2 min (bands at 12 k-points) on 32 vCPUs, summing to 5.1 min.", "BoltzTraP2, band interpolation and Boltzmann transport (18 atoms, 8 bands, 247 irreducible k-points): 4 s on 4 vCPUs (AMD EPYC).", "BoltzTraP2, band interpolation and search for valleys (18 atoms, 8 bands, 247 irreducible k-points): 2 s on 4 vCPUs (AMD EPYC).", "Together these used 3.6 vCPU-hours."]}}